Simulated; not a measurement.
{"formula": "Ba2AgF8", "space_group": "Immm", "property": "phonon spectrum", "method": {"name": "harmonic phonons by finite displacements in r²SCAN", "program": "The DFT code for the forces and phonopy 4.13 for the interpolation, with our own scripts for the force constants and sums", "known_error": "In our tests of r²SCAN on magnetic insulators, mostly with a U, the highest optical frequency at Γ, without any longitudinal shift, was typically 1% from the measured one and at worst 35% (17 crystals), and the entropy, which lacks the spins' part, up to 22% too low (4)."}, "notes": ["The force constants are from frozen waves at 9 distinct wavevectors, on a superlattice that is at least 10 Å across.", "Its magnetic state has less symmetry than its space group, as has any distortion that comes with it, which can split modes, and where it makes two kinds of one named point, the softer is listed.", "The LO–TO splitting is from Born charges and ε∞ found by perturbation theory with PBEsol, on the crystal as relaxed in PBEsol, so the longitudinal modes and the highest frequency are less sure than the rest.", "The optical frequencies at Γ are without the shift of the longitudinal modes.", "The sums over the modes are given whether or not the crystal survives to each temperature, and leave out anharmonicity, thermal expansion and the spins' part.", "An instability between the calculated wavevectors could be missed, as could a weak one to a uniform strain.", "The Debye temperature is that of a Debye spectrum with the same mean frequency, and can lie far from the usual one, which rests on the sound waves.", "The dispersion's lines are in the reciprocal axes of the conventional cell, and run from Γ up to the wave that doubles the primitive cell. A point with * is interpolated, which is least sure for the lowest branches, and can make a real mode imaginary. At ζ = 0 the longitudinal modes have their shift for that direction. The moments make some equivalent directions unlike. Each line is only one of those, and its indices don't say which.", "Wavevectors q are in the reciprocal axes of the conventional cell.", "The remaining notes are on the crystal's structure and ground state.", "Where the moments lie on non-metals, the gap in r²SCAN can be far narrower than a hybrid functional's.", "r²SCAN can choose the wrong magnetic order, or give one to a crystal that really has none."], "caution": "The crystal's structure or ground state is in some doubt; see the notes after the results.", "structure": {"cell": {"a": 4.692, "b": 5.313, "c": 13.539}, "sites": [["Ag", "2a", 0, 0, 0], ["Ba", "4i", 0, 0, 0.3189], ["F", "4h", 0, 0.1891, 0.5], ["F", "4j", 0.5, 0, 0.2204], ["F", "8l", 0, 0.2412, 0.1072]], "relaxed_in": "r²SCAN", "starting_structure": "a calculated one from the Alexandria database"}, "values": {"has_imaginary_modes": false, "highest_frequency_cm-1": 603, "optical_frequencies_at_gamma_cm-1": [55, 78, 78, 80, 94, 100, 107, 107, 126, 144, 174, 199, 200, 200, 207, 213, 217, 220, 220, 234, 261, 264, 268, 283, 300, 350, 454, 503, 556, 580], "highest_longitudinal_frequency_at_gamma_cm-1": 597, "frequencies_at_zone_boundary_cm-1": {"q = (0, 0, 1)": [42, 52, 54, 54, 59, 65, 78, 87, 95, 109, 113, 118, 144, 176, 191, 198, 200, 204, 217, 220, 233, 234, 263, 263, 270, 282, 282, 298, 351, 453, 502, 556, 603], "q = (1/2, 0, 1/2)": [51, 56, 61, 80, 82, 84, 88, 94, 98, 125, 127, 135, 149, 164, 167, 196, 196, 207, 212, 217, 219, 226, 238, 269, 278, 285, 301, 304, 354, 455, 499, 557, 577], "q = (0, 1/2, 1/2)": [52, 56, 62, 72, 78, 79, 89, 92, 107, 127, 135, 135, 141, 171, 196, 198, 202, 221, 223, 236, 236, 237, 245, 255, 263, 280, 285, 291, 350, 479, 490, 559, 584], "q = (1/2, 1/2, 0)": [60, 67, 79, 84, 85, 90, 102, 115, 126, 129, 134, 139, 145, 161, 172, 190, 202, 203, 207, 213, 242, 244, 251, 270, 272, 280, 287, 310, 349, 471, 490, 559, 572]}, "dispersion_cm-1": {"(ζ, 0, 0)": {"ζ = 0": [0, 0, 0, 55, 78, 78, 94, 94, 100, 107, 107, 126, 149, 174, 199, 200, 207, 213, 217, 220, 221, 234, 249, 261, 264, 268, 294, 300, 350, 454, 503, 556, 580], "ζ = 1/2*": [50, 57, 63, 78, 82, 84, 91, 96, 99, 110, 133, 135, 151, 166, 167, 195, 196, 206, 208, 218, 220, 228, 238, 271, 278, 286, 294, 307, 354, 455, 499, 557, 577], "ζ = 1": [42, 52, 54, 54, 59, 65, 78, 87, 95, 109, 113, 118, 144, 176, 191, 198, 200, 204, 217, 220, 233, 234, 263, 263, 270, 282, 282, 298, 351, 453, 502, 556, 603]}, "(0, ζ, 0)": {"ζ = 0": [0, 0, 0, 55, 78, 78, 80, 94, 107, 107, 107, 126, 144, 174, 199, 200, 207, 213, 217, 219, 221, 234, 254, 261, 264, 268, 283, 300, 350, 454, 503, 570, 580], "ζ = 1/2*": [50, 54, 68, 69, 75, 79, 91, 93, 110, 119, 133, 141, 141, 170, 194, 199, 203, 221, 222, 231, 237, 237, 247, 262, 263, 278, 280, 292, 350, 479, 489, 559, 584], "ζ = 1": [42, 52, 54, 54, 59, 65, 78, 87, 95, 109, 113, 118, 144, 176, 191, 198, 200, 204, 217, 220, 233, 234, 263, 263, 270, 282, 282, 298, 351, 453, 502, 556, 603]}, "(0, 0, ζ)": {"ζ = 0": [0, 0, 0, 55, 78, 78, 80, 94, 100, 107, 119, 126, 144, 174, 199, 200, 200, 207, 217, 220, 221, 234, 251, 261, 264, 283, 295, 301, 350, 454, 503, 556, 597], "ζ = 1/2*": [26, 30, 36, 55, 70, 78, 79, 88, 95, 114, 115, 120, 144, 176, 197, 198, 200, 201, 217, 221, 228, 234, 256, 264, 265, 282, 293, 298, 350, 454, 502, 556, 600], "ζ = 1": [42, 52, 54, 54, 59, 65, 78, 87, 95, 109, 113, 118, 144, 176, 191, 198, 200, 204, 217, 220, 233, 234, 263, 263, 270, 282, 282, 298, 351, 453, 502, 556, 603]}}, "density_of_states": {"bin_width_cm-1": 40, "percent_of_modes": [1, 12, 17, 10, 9, 17, 11, 8, 3, 0, 0, 3, 3, 1, 5, 0]}, "mean_frequency_cm-1": 218, "mean_frequency_by_element_cm-1": {"Ag": 196, "Ba": 102, "F": 249}, "debye_temperature_of_the_mean_frequency_K": 418, "widest_gap_cm-1": 99, "branch_groups": [{"branches": 13, "range_cm-1": [0, 152], "kinetic_energy_percent": {"Ba": 43, "F": 41, "Ag": 16}}, {"branches": 15, "range_cm-1": [161, 312], "kinetic_energy_percent": {"F": 94}}, {"branches": 1, "range_cm-1": [349, 354], "kinetic_energy_percent": {"F": 99}}, {"branches": 1, "range_cm-1": [453, 479], "kinetic_energy_percent": {"F": 100}}, {"branches": 1, "range_cm-1": [489, 503], "kinetic_energy_percent": {"F": 100}}, {"branches": 2, "range_cm-1": [556, 603], "kinetic_energy_percent": {"F": 73, "Ag": 27}}], "zero_point_energy_meV_per_atom": 40.5, "vibrational_free_energy_meV_per_atom": {"50 K": 40, "100 K": 36, "200 K": 19, "298 K": -7, "600 K": -131, "1000 K": -353}, "vibrational_entropy_J_per_K_mol_atoms": {"50 K": 3.5, "100 K": 10.2, "200 K": 21.9, "298 K": 30.4, "600 K": 46.8, "1000 K": 59.2}, "isochoric_heat_capacity_J_per_K_mol_atoms": {"50 K": 6.4, "100 K": 13.4, "200 K": 19.9, "298 K": 22.2, "600 K": 24.2, "1000 K": 24.7}, "isochoric_specific_heat_at_298_K_J_per_g_K": 0.458, "mean_on_site_force_constant_N_per_m": {"Ag": 464, "Ba": 102, "F": 89}, "rms_displacement_along_one_axis_at_298_K_Å": {"Ag": 0.101, "Ba": 0.102, "F": 0.14}, "rms_displacement_along_one_axis_at_0_K_Å": {"Ag": 0.039, "Ba": 0.039, "F": 0.07}, "rms_displacement_by_axis_at_298_K_Å": {"Ag": {"a": 0.107, "b": 0.094, "c": 0.1}, "Ba": {"a": 0.1, "b": 0.097, "c": 0.109}, "F": {"a": 0.139, "b": 0.15, "c": 0.129}}}, "ground_state": {"method": "r²SCAN", "program": "dft", "energy_above_hull_meV_per_atom": 40, "magnetic_order": "antiferromagnetic"}, "notes_on_the_results": {"notes": ["The zone's boundary is listed only where a wave doubles the cell. The softest mode there has 87% of its kinetic energy on Ba and 13% on F, and moves the atoms mostly along a. Ba moves furthest.", "The forces are those of its calculated antiferromagnetic order at 0 K.", "The remaining notes are on the crystal's structure and ground state.", "Started from a learned potential's guess instead, DFT relaxes the crystal into another form, with space group C2/m and 15.28 Å³ per atom, which is 29 meV per atom lower, and which the energy above the hull doesn't count."]}, "run_times": {"this_property": ["r²SCAN single point, 127 runs (spin-polarised): from 23 s (22 atoms, 96 k-points) to 4.3 min (44 atoms, 48 k-points) on 16 vCPUs, summing to 3.9 h.", "PBEsol single point (22 atoms, 30 k-points, spin-polarised): 19 s on 4 vCPUs (AMD EPYC).", "PBEsol single point, 2 runs (22 atoms, spin-polarised): 19 s (120 k-points) and 25 s (192 k-points) on 16 vCPUs (AMD EPYC).", "PBEsol relaxation (22 atoms, 60 k-points, spin-polarised, 7 steps): 22 s on 16 vCPUs (AMD EPYC).", "PBEsol single point with band energies, 2 runs (22 atoms, 120 k-points, spin-polarised): 22 s (bands at 17 k-points) and 41 s (bands at 142 k-points) on 16 vCPUs (AMD EPYC).", "PBEsol DFPT permittivity and Born charges with their ground state (22 atoms, 120 k-points, further k-points of its own for the field's response, spin-polarised): 2.2 min on 16 vCPUs (AMD EPYC).", "phonopy, phonon spectrum and thermal properties from given force constants (11 atoms): 5 s on 4 vCPUs (AMD EPYC).", "phonopy, phonon density of states from given force constants (11 atoms): 2 s on 4 vCPUs (AMD EPYC).", "phonopy, phonon dispersion from given force constants (11 atoms): 1 s on 4 vCPUs (AMD EPYC).", "Together these used 63 vCPU-hours."]}}